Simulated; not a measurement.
{"formula": "Sr2NiMoO6", "space_group": "Fm-3m", "property": "orbital make-up of the electronic states", "method": {"name": "r²SCAN+U (U = 2.4 eV on Ni and 2.7 eV on Mo), with Löwdin's projections of the states", "program": "our DFT code", "known_error": "In our tests on eleven compounds of Cr to Ni, VASP's U, which acts on other orbitals than our DFT code's, gave the d states 1 to 9 points more of the valence edge, in one made the lowest empty state another band's, and moved the d states' centre up by up to 0.4 eV and the anion's p down by up to 0.6 in the five where those were compared, while another choice of orbitals often changes a share by 10 to 60% of itself."}, "notes": ["Our DFT code projects the states on free atoms' orbitals, made orthogonal by Löwdin's method, and our own script averages over energy, so counts and shares are approximate.", "A shell's centre is the mean energy of the middle 80% of its filled states, over all its element's atoms, and its marks are the means around their 10% and 90% points. Its count includes its share of the bonds, so a formally empty shell has one too.", "What a shell has below the lowest energy that is counted, as in the 2s bands of N, O and F, is left out, so its count can be short.", "Energies are from the valence-band top, and states are counted down to −12 eV. A shell may have gaps between its marks, so its centre is a mean and needn't be a level. Weight in a distant band can pull a mark far out, and the centre too.", "The U lowers the filled states of the shell that it acts on and raises the empty ones, so these figures depend on its size.", "The shares of the highest filled and the lowest empty state are means over any states that are degenerate with them. Those within 0.3 eV can differ, since a flatter band nearby can outweigh that state.", "The rest of the states lies in shells that aren't named, such as most elements' outer s, or in no orbital, as between the atoms. Most metals' empty p shells aren't projected on, so their neighbours' counts and shares take in part of that weight.", "The empty d shell of Sr is projected on for the shares, and not for the counts.", "The d shell of Sr is wide enough to take in part of the neighbours' states, so its weight in the filled states can be too high.", "The remaining notes are on the crystal's structure and ground state.", "A measured crystal that otherwise matches it is reported with a distortion to a lower symmetry, which the calculated one lacks.", "A real form can lie above another if it is made at high pressure or temperature. DFT can also misrank two forms, as r²SCAN puts rutile above anatase, and hcp Co above bcc.", "In our tests on oxides of divalent Mn or Ni, the gap in r²SCAN with a U was mostly too narrow, by up to 1.8 eV.", "r²SCAN+U can choose the wrong magnetic order, or give one to a crystal that really has none."], "values": {"filled_shells": {"Ni 3d": {"electrons_per_atom": 8.2, "centre_eV": -2.24, "lower_mark_eV": -4.9, "upper_mark_eV": -0.2}, "Mo 4d": {"electrons_per_atom": 3.3, "centre_eV": -4.44, "lower_mark_eV": -5.6, "upper_mark_eV": -2.6}, "O 2p": {"electrons_per_atom": 5.1, "centre_eV": -2.32, "lower_mark_eV": -4.9, "upper_mark_eV": -0.3}}, "shares_within_0.3_eV_of_the_valence_band_top_percent": {"O 2p": 68, "Ni 3d": 27, "Sr 4d": 1, "Mo 4d": 1, "the rest": 2}, "shares_within_0.3_eV_of_the_conduction_band_bottom_percent": {"Mo 4d": 60, "O 2p": 27, "Sr 4d": 6, "Ni 3d": 2, "the rest": 6}, "shares_of_the_highest_filled_state_percent": {"O 2p": 77, "Ni 3d": 19, "Mo 4d": 2, "the rest": 3}, "shares_of_the_lowest_empty_state_percent": {"Mo 4d": 63, "O 2p": 19, "Sr 4d": 11, "Ni 3d": 3, "the rest": 4}}, "structure": {"cell": {"a": 7.878}, "sites": [["Sr", "8c", 0.25, 0.25, 0.25], ["Ni", "4a", 0, 0, 0], ["Mo", "4b", 0.5, 0.5, 0.5], ["O", "24e", 0.2579, 0, 0]], "relaxed_in": "r²SCAN+U (U = 2.4 eV on Ni and 2.7 eV on Mo)", "starting_structure": "a calculated one from the Materials Project"}, "ground_state": {"method": "r²SCAN+U", "program": "our DFT code", "energy_above_hull_meV_per_atom": 6, "magnetic_order": "antiferromagnetic"}, "notes_on_the_results": {"notes": ["The remaining notes are on the crystal's structure and ground state.", "The crystal lies 6 meV per atom above another structure of this formula, a measured one (COD 4031530) in space group I4/m."]}, "run_times": {"this_property": ["Our DFT code, r²SCAN+U single point with density of states, 2 runs (20 atoms, 6×6×6 k-mesh, 12×12×12 k-mesh for the density of states, spin-polarised): 66 to 73 s each on 16 vCPUs (AMD EPYC).", "Of these, the runs added for the analysis of the shells (methods run: r²SCAN+U) used 18 vCPU-minutes.", "Of these, the runs added for the analysis of the band edges (methods run: r²SCAN+U) used 19 vCPU-minutes.", "A calculation may also rest on runs that weren't added for it."]}}